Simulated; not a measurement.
{"film": "amorphous In–Zn oxide (In:Zn = 1:5)", "defect": "an oxygen vacancy", "method": "Plane-wave PAW DFT in VASP 6.6.1, with the potentials In_d, Ga_d_GW, Zn, O and H, at 450 eV, in a periodic amorphous cell of about 72 metal atoms, made self-consistent at the one k-point (¼, ¼, ¼). Each run begins with a rough one in PBEsol, which in a charged cell gives a BRMIX warning, as it starts from neutral atoms. Every run is a single point at a structure that r²SCAN relaxed in our DFT code, in a cell that a learned potential had quenched. A defect's structure is a minimum from a search about one site. It needn't be the lowest there, nor its charge the stable one. The cell has one defect for about 100 O, and a uniform background cancels any charge. Its O are matched to the perfect film's by the least movement, which also names any vacant site, and a distance from the defect is from the nearest of that site and its H. r²SCAN and LAK are meta-GGAs, and HSE06 is a screened hybrid. A quadrupole coupling, as NMR sees it, is C_Q = eQV_zz/h, where V_zz is the largest principal value in size of the electric field gradient at the nucleus, with the atoms at rest and no spin. η is that tensor's asymmetry, from 0 to 1, and near 1 the sign of C_Q means little. Q is 2.85783 for ²H, −25.58 for ¹⁷O, 772 for ¹¹⁵In, 107 for ⁷¹Ga and 122 for ⁶⁷Zn, in mb (Pyykkö, Mol. Phys. 116, 1328, 2018), the last good to 8%. The cores are frozen, so their polarisation is left out. The atoms described are any H, any hydroxyl's O, the nearest metal to any H on metal and, where electrons are trapped, the nearby metal or pair of metals whose spheres gain most s electrons in r²SCAN. Beside an H, those must also match the metals that hold the electrons in our DFT code. If that leaves no O or no metal, the most changed one is added, which is that within 4 Å whose 1s level the defect moves most, up or down. In, Ga and Zn count as bonded to O within 2.65, 2.35 and 2.5 Å, and to H within 2.45, 2.2 and 2.25, and H to O within 1.3.", "film's_making": "The film is modelled by 6 cubic, periodic and stoichiometric cells of 150 atoms, with no surface and no hydrogen of their own. A learned potential cooled each from a melt, at 30 K/ps from 1,900 to 700 K, at no pressure. Most compositions were cooled more slowly, but those like this one then tend to crystallise. 2 more of this film's cells were dropped for beginning to crystallise. r²SCAN relaxed the cells to zero pressure, though a cube keeps a shear stress of about 1 GPa, and aged them: it put a vacancy (neutral, and +2) or a proton at each O, or a hydride beside each metal atom, relaxed, undid that and relaxed again, and kept any form that was over 0.04 eV lower with no O–O or metal–metal bond. A wider search can still find lower ones. A sputtered or ALD film isn't made so, and its structure may differ.", "known_errors": "Against PySCF's r²SCAN with all electrons in 11 small molecules, the gradients at In, Ga and Zn were on average 10 to 12% too small with the usual potentials, and 2 to 4% with semicore ones, which free the next s and p shells. With either they were about 4% too small at O, and 3% too large at H. In four cells of amorphous InGaZnO₄, semicore potentials raised In's by 10%, Ga's by 9% and Zn's by 4%. No value here is corrected for that. In five defects' cells with the usual potentials, a cutoff of 600 eV or four k-points moved an element's in r²SCAN by under 1% on average. No larger cell was tried, and no second code has repeated a film.", "lab_check": "Against seven measured couplings of Zn, Ga and O in crystalline oxides and hydroxides, r²SCAN's median miss was 20%, which misses our bar of 15%, LAK's 20% and HSE06's 18%. r²SCAN's were 20 to 26% too small at three Ga, 43% at the one Zn, and up to 17% too large at three O. With semicore potentials, which we tried afterwards, its median miss was 18%. We found none at In or H, or in a film.", "series": "Quadrupole couplings: oxygen vacancies in amorphous In–Zn oxide (In:Zn = 1:5)", "cell": {"name": "cell 4, site 79", "atoms_with_no_defect": "In12 Zn60 O78", "side_Å": 12.29, "film's_density_g/cm³": 5.92}, "charge": "0", "metals_about_the_vacant_site_in_the_perfect_film": "InZn3", "atoms_within_4_Å_of_the_defect_or_described_below,_by_their_numbers_in_this_cell,_xyz_in_Å": "the vacant site: 0.00 0.00 0.00; In 4: 1.05 1.64 0.84; Zn 60: 1.85 -0.99 -0.54; Zn 61: -1.99 -0.87 -1.26; O 108: 1.76 -1.31 1.52; Zn 16: -1.28 -1.52 1.81; O 90: 1.63 0.09 -2.15; O 109: -2.75 -1.18 0.45; Zn 36: -2.14 2.20 -0.07; O 104: -0.83 2.67 1.39; O 115: -2.42 0.90 -1.76; O 117: -1.61 0.07 2.86; O 84: -0.68 -3.08 0.96; O 105: -1.02 -2.09 -2.36; Zn 48: 0.26 -0.83 -3.27; O 129: 1.28 3.01 -0.91; O 86: 1.54 -2.96 -0.83; Zn 25: -0.44 -3.36 -0.95; O 72: 1.20 1.41 3.05; Zn 42: 1.30 -3.22 1.15; Zn 27: -1.23 1.80 -3.00; Zn 43: 1.72 -0.50 3.27; Zn 30: -3.33 0.21 1.73", "about_this_form": ["In r²SCAN this form's highest filled level lies over the conduction edge or within 0.3 eV of it, so in a larger cell the band may take its electrons."], "nuclei": [{"nucleus": "¹⁷O of atom 109", "is": "the most changed O within 4 Å", "neighbours_(and_how_many_O_each_metal_has)": "Zn at 1.90 Å (3 O), Zn at 1.94 Å (4 O), Zn at 1.98 Å (4 O), Zn at 2.03 Å (4 O)", "from_the_defect_Å": 3.02, "in_the_perfect_film": "Zn at 1.91 Å (4 O), Zn at 1.94 Å (4 O), Zn at 1.95 Å (4 O), Zn at 2.11 Å (4 O)", "moved_from_there_Å": 0.1, "in_the_perfect_film_in_r²SCAN": {"C_Q_MHz": 3.78, "η": 0.03}, "C_Q_MHz": {"r²SCAN": 3.33, "LAK": 3.18, "HSE06": 3.41}, "η": {"r²SCAN": 0.51, "LAK": 0.51, "HSE06": 0.53}}, {"nucleus": "¹¹⁵In of atom 4", "is": "a metal with a share of the trapped electrons", "neighbours": "O at 2.19, 2.22, 2.23 and 2.23 Å; nearest metal Zn at 3.05 Å", "from_the_defect_Å": 2.12, "in_the_perfect_film": "O at 2.13, 2.14, 2.14, 2.18 and 2.18 Å; nearest metal Zn at 2.95 Å", "moved_from_there_Å": 0.18, "s_electrons_gained_in_r²SCAN": 0.15, "in_the_perfect_film_in_r²SCAN": {"C_Q_MHz": 158, "η": 0.59}, "C_Q_MHz": {"r²SCAN": 92, "LAK": 76, "HSE06": 81}, "η": {"r²SCAN": 0.44, "LAK": 0.42, "HSE06": 0.42}}], "other_atoms_within_4_Å": {"columns": "the atom (and its neighbours), its distance from the defect in Å, C_Q in MHz in the perfect film in r²SCAN, the same here in r²SCAN, LAK and HSE06, and η here in r²SCAN", "rows": ["Zn 60 (4 O, was 5 O) 2.17 15.2 -17.6 -17.9 -18.7 0.60", "Zn 61 (3 O, was 4 O) 2.51 16.3 54.7 55.7 55.1 0.10", "O 108 (Zn4) 2.67 -2.15 -2.10 -2.04 -2.17 0.47", "Zn 16 (4 O) 2.69 20.4 -35.1 -35.4 -36.9 0.76", "O 90 (InZn3) 2.70 -2.29 -1.86 -1.77 -1.96 0.60", "Zn 36 (4 O) 3.07 29.4 28.1 28.7 28.1 0.64", "O 104 (In2Zn2) 3.12 2.48 2.89 2.65 2.91 0.77", "O 115 (Zn4) 3.13 -1.95 -2.27 -2.21 -2.34 0.93", "O 117 (In2Zn2) 3.29 2.90 3.40 3.26 3.56 0.43", "O 84 (Zn4) 3.29 2.51 2.44 2.40 2.45 0.69", "O 105 (Zn4) 3.31 3.30 -2.59 -2.45 -2.69 0.95", "Zn 48 (4 O) 3.39 16.7 16.5 16.8 17.0 0.92", "O 129 (In3Zn) 3.39 2.66 2.43 2.26 -2.63 0.93", "O 86 (Zn4) 3.44 -1.43 1.50 1.44 1.54 0.63", "Zn 25 (4 O) 3.52 15.2 13.7 14.0 14.1 0.26", "O 72 (In2Zn2) 3.57 2.73 2.59 2.42 2.63 0.28", "Zn 42 (5 O) 3.66 -20.0 -21.1 -21.3 -21.9 0.59", "Zn 27 (5 O, was 4 O) 3.71 -25.2 -24.3 -24.7 -25.5 0.06", "Zn 43 (4 O) 3.73 25.8 26.4 27.0 26.9 0.41", "Zn 30 (4 O) 3.76 17.4 -18.1 -18.4 -18.9 0.73"]}, "run_times": ["r²SCAN ground state, with core levels and field gradients, in VASP, 2 runs (149 to 150 atoms): 372 to 481 s each on 16 vCPUs (AMD EPYC).", "LAK ground state, with core levels and field gradients, in VASP (149 atoms): 414 s on 16 vCPUs (AMD EPYC).", "HSE06 ground state, with core levels and field gradients, in VASP (149 atoms): 3,111 s on 16 vCPUs (AMD EPYC)."]}